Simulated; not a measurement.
{"formula": "Na2CdUS4", "space_group": "P2/m", "property": "effective masses", "method": {"name": "r²SCAN without spin–orbit coupling or phonons, as the bare bands' conductivity masses, averaged over each edge's carriers at 300 K", "program": "The DFT code and BoltzTraP2 26.3.1"}, "notes": ["A carrier's mass is the harmonic mean over directions.", "The distance to the next band is the least at one k-point, among the states within 0.1 eV of the edge.", "A density-of-states mass is that of one band with both spins which would hold as many carriers.", "The moments are held in their order, which a real crystal may have lost at 300 K. Another order, even of nearly the same energy, can halve or double a heavy mass.", "Values are capped at 50 mₑ. A heavier mass is only rough, and the interpolation's noise can make it far too light.", "In reality an actinide's 5f bands are much changed by spin–orbit coupling and by correlation, which are left out, so the figures for any edge that is made of them are only a rough guide.", "Coordinates of k are in the reciprocal axes of the conventional cell.", "The remaining notes are on the crystal's structure and ground state.", "A partly filled 5f shell has several states in r²SCAN, and a calculation can end in one that is up to 0.1 eV per atom above the lowest, with another gap and another ranking of the magnetic orders.", "The ground state's moments on uranium are the spins alone, without the orbital moments that spin–orbit coupling brings. The real moments on uranium, and their order, may be quite different, or they may vanish.", "r²SCAN puts the filled 5f levels of uranium too high and the empty ones too low, so the real gap may be much wider than r²SCAN's.", "r²SCAN can choose the wrong magnetic order, or give one to a crystal that really has none."], "caution": "Some of these results are doubtful; see the notes after them.", "values": {"electron_mass_mₑ": 4.6, "electron_masses_by_direction_mₑ": {"along b": 3.1, "at 10° from a": 4.1, "at 10° from the normal to the ab plane": 13}, "electron_density_of_states_mass_mₑ": 4.1, "effective_density_of_conduction_states_at_300_K_per_cm3": 2e+20, "conduction_bottom_at": "zone-boundary point k = (0, 0.5, 0.5)", "distance_to_the_next_conduction_band_of_its_spin_eV": 0.12, "distance_to_the_conduction_bottom_of_the_other_spin_eV": 0.81, "hole_mass_mₑ": 2.4, "hole_masses_by_direction_mₑ": {"along b": 0.8, "at 6° from the normal to the ab plane": "over 50", "at 6° from a": "over 50"}, "hole_density_of_states_mass_mₑ": 5.1, "effective_density_of_valence_states_at_300_K_per_cm3": 2.9e+20, "valence_top_at": "zone-boundary point k = (0.5, 0, 0)", "distance_to_the_next_valence_band_of_its_spin_eV": 0.39, "distance_to_the_valence_top_of_the_other_spin_eV": 1.43}, "structure": {"cell": {"a": 6.707, "b": 4.011, "c": 7.056, "beta": 109.34}, "sites": [["Na", "1a", 0, 0, 0], ["Na", "1e", 0.5, 0.5, 0], ["Cd", "1f", 0, 0.5, 0.5], ["U", "1g", 0.5, 0, 0.5], ["S", "2m", 0.2452, 0, 0.7237], ["S", "2n", 0.2627, 0.5, 0.2654]], "relaxed_in": "r²SCAN", "starting_structure": "a calculated one from the Alexandria database"}, "ground_state": {"method": "r²SCAN", "program": "dft", "energy_above_hull_meV_per_atom": 36, "magnetic_order": "ferromagnetic", "kind_of_order_is_decided_in_this_method": false}, "notes_on_the_results": {"notes": ["Holes, whose edge lies at the zone-boundary point k = (0.5, 0, 0): 0.80 mₑ along b, 100 at 6° from the normal to the ab plane and 390 at 6° from a, with a harmonic mean of 2.39. Their density-of-states mass, that of one band with both spins which would hold as many carriers as all their valleys do, is 5.11 mₑ. At the edge's own wavevector, the next band of its spin lies 0.51 eV lower. Among the states within 0.1 eV of the edge, that vertical distance falls to about 0.39 eV. The other spin's edge lies about 1.43 eV lower.", "The gap of these bands, 0.59 eV, is well under HSE06's, 2.56, so their edges may be other states than the real ones, or have other shapes.", "The remaining notes are on the crystal's structure and ground state.", "The magnetic order is undecided, since the lowest states are too close to rank with confidence.", "The magnetic order is in doubt, since the runs that ranked the orders may have filled the orbitals differently."], "on_the_method": {"known_error": "We have no test on magnets or on bands as narrow as its electrons', whose masses depend strongly on the functional, and whose real carriers often hop as small polarons."}}, "run_times": {"this_property": ["r²SCAN single point with band energies, 5 runs (8 atoms, 240 k-points, spin-polarised): from 14 s (bands at 255 k-points) to 29 s (bands at 320 k-points) on 16 vCPUs, summing to 1.8 min.", "BoltzTraP2, band interpolation and Boltzmann transport (8 atoms, 5 bands, 594 irreducible k-points): 7 s on 4 vCPUs (Intel Xeon).", "Together these used 29 vCPU-minutes."]}}